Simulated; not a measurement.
{"formula": "Ca3TaAs3O", "space_group": "Pnma", "property": "spin–orbit splittings at the band edges", "method": {"name": "r²SCAN with spin–orbit coupling", "program": "dft", "known_error": "In our tests on 11 semiconductors with no atom heavier than tellurium, r²SCAN's split-off energies were typically 5% under the measured ones (in Carrier and Wei, arXiv:cond-mat/0403409), while its gaps are usually too narrow, and its spin splittings have had only one test against measurement (Sakano et al., arXiv:1205.3005)."}, "notes": ["The bands, and so the gap, were made self-consistent with spin–orbit coupling, with no atom moved.", "The crystal has an inversion, which with time reversal keeps every level twofold, so no band's spins are split.", "Coordinates of k are in the reciprocal axes of the conventional cell.", "The remaining notes are on the crystal's structure and ground state.", "The gap in r²SCAN is typically 20 to 30% too narrow, by our tests."], "structure": {"cell": {"a": 6.108, "b": 10.306, "c": 12.439}, "sites": [["Ca", "4c", 0.233, 0.25, 0.127], ["Ca", "8d", 0.249, 0.5421, 0.3747], ["Ta", "4c", 0.1548, 0.25, 0.5506], ["As", "4c", 0.2395, 0.25, 0.3602], ["As", "8d", 0.2378, 0.5415, 0.1282], ["O", "4c", 0.3467, 0.25, 0.9442]], "relaxed_in": "r²SCAN", "starting_structure": "a guess, made by putting other elements into another crystal's structure, and relaxing or resizing it with learned potentials"}, "values": {"r²SCAN_gap_without_the_coupling_eV": 1.59, "r²SCAN_gap_with_the_coupling_eV": 1.57, "valence_top_at": "near k = (0, 0.25, 0)", "conduction_bottom_at": "near k = (0, 0.33, 0.25)", "valence_spin_splitting_meV": 0, "valence_spin_splitting_coefficient_α_eV_Å": 0, "conduction_spin_splitting_meV": 0, "conduction_spin_splitting_coefficient_α_eV_Å": 0}, "ground_state": {"method": "r²SCAN", "program": "dft", "energy_above_hull_meV_per_atom": 0, "magnetic_order": "none"}, "notes_on_the_results": {"notes": ["Without the coupling, neither edge is a threefold level that lies clear of the other bands, so no split-off energy is given."]}, "run_times": {"this_property": ["r²SCAN+SOC single point with band energies (32 atoms, 12 k-points, with a search for the band edges over many further k-points): 51 s on 16 vCPUs (AMD EPYC)."]}}